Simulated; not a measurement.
{"formula": "CsTl2MoCl8", "space_group": "P2/m", "property": "Bader charges", "method": {"name": "r²SCAN+U+rVV10 (U = 2.7 eV on Mo), with Bader's analysis of the density", "program": "our DFT code", "known_error": "In our tests on over 100 crystals, our DFT code's and VASP's mean charges of an element differed by 0.01 e in the median, and by about 0.3 e at most, in perchlorates, where our DFT code's match a calculation with all the electrons."}, "notes": ["A Bader charge is not an oxidation state: in a salt it's usually smaller, and in an alloy it also counts how the atoms share the space.", "Our own script averages the atoms' charges, and gives any maximum of the density on a bond between two like atoms of a non-metal or metalloid to those atoms.", "The values leave out spin–orbit coupling.", "The remaining notes are on the crystal's structure and ground state.", "r²SCAN+U+rVV10 can choose the wrong magnetic order, or give one to a crystal that really has none."], "caution": "The crystal's structure or ground state is in some doubt; see the notes after the results.", "structure": {"cell": {"a": 5.915, "b": 9.195, "c": 7.058, "beta": 116.31}, "sites": [["Cs", "1a", 0, 0, 0], ["Tl", "2l", 0.5, 0.2489, 0.5], ["Mo", "1b", 0, 0.5, 0], ["Cl", "2m", 0.3642, 0, 0.6673], ["Cl", "2n", 0.4525, 0.5, 0.2156], ["Cl", "4o", 0.0253, 0.3138, 0.7636]], "relaxed_in": "r²SCAN+U+rVV10 (U = 2.7 eV on Mo)", "starting_structure": "a calculated one from the Alexandria database"}, "values": {"mean_charges_e": {"Cs": 0.86, "Tl": 0.97, "Mo": 1.82, "Cl": -0.58}, "mean_basin_volumes_Å3": {"Cs": 36.0, "Tl": 25.6, "Mo": 13.3, "Cl": 29.8}}, "ground_state": {"method": "r²SCAN+U+rVV10", "program": "our DFT code", "energy_above_hull_meV_per_atom": 114, "magnetic_order": "antiferromagnetic"}, "notes_on_the_results": {"notes": ["The remaining notes are on the crystal's structure and ground state.", "The gap in r²SCAN+U+rVV10 may be too narrow, but a U on Mo or W can also open a gap in a crystal that is really a metal."]}, "run_times": {"this_property": ["Our DFT code, r²SCAN+U+rVV10 single point with Bader charges (24 atoms, 60 k-points, spin-polarised): 74 s on 16 vCPUs (Intel Xeon)."]}}